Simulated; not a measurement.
{"formula": "La5C2Br9", "space_group": "Pnma", "property": "relaxed structure and formation energy", "method": {"name": "r²SCAN+rVV10", "program": "dft"}, "notes": ["The hull is built from a list of measured and predicted phases of these elements, in the same method. Most of those were relaxed by a learned potential and then loosely by DFT, which in a few left the potential's cell as it was.", "A label such as La1 counts that element's sites, in the structure's order.", "The formation energy is relative to double hcp La, graphite and solid Br₂.", "Our list of phases has no other structure of this formula, so none was compared.", "The gap of a halide in r²SCAN+rVV10 is typically 25 to 35% too narrow, by our tests."], "structure": {"cell": {"a": 11.305, "b": 9.923, "c": 16.468}, "sites": [["La", "4c", 0.0341, 0.25, 0.0656], ["La", "4c", 0.0716, 0.25, 0.8381], ["La", "4c", 0.3627, 0.25, 0.1531], ["La", "8d", 0.1879, 0.5471, 0.4507], ["C", "4c", 0.1803, 0.25, 0.9564], ["C", "4c", 0.2536, 0.25, 0.03], ["Br", "4c", 0.1082, 0.25, 0.4436], ["Br", "4c", 0.1242, 0.25, 0.2327], ["Br", "4c", 0.3404, 0.25, 0.7881], ["Br", "8d", 0.0701, 0.0376, 0.6153], ["Br", "8d", 0.1145, 0.5717, 0.0626], ["Br", "8d", 0.1368, 0.5545, 0.8242]], "relaxed_in": "r²SCAN+rVV10", "before_relaxation": {"source": "a measured one from the Crystallography Open Database", "space_group": "Pnma", "cell": {"a": 11.309, "b": 9.948, "c": 16.491}, "sites": [["La", "4c", 0.0351, 0.25, 0.0662], ["La", "4c", 0.0709, 0.25, 0.8379], ["La", "4c", 0.3641, 0.25, 0.1524], ["La", "8d", 0.1891, 0.5464, 0.4504], ["C", "4c", 0.178, 0.25, 0.9561], ["C", "4c", 0.2548, 0.25, 0.0292], ["Br", "4c", 0.1111, 0.25, 0.4424], ["Br", "4c", 0.1265, 0.25, 0.2325], ["Br", "4c", 0.3406, 0.25, 0.7876], ["Br", "8d", 0.0688, 0.0368, 0.6138], ["Br", "8d", 0.1143, 0.5726, 0.0614], ["Br", "8d", 0.1352, 0.5534, 0.8235]]}}, "values": {"formation_energy_eV_per_atom": -1.93, "energy_above_hull_meV_per_atom": 0, "cohesive_energy_eV_per_atom": 5.05, "band_gap_eV": 1.95, "gap_is_direct": true, "least_direct_gap_eV": 1.95, "density_g_per_cm3": 5.17, "volume_Å3_per_atom": 28.86, "magnetic_order": "none", "dimensions_of_bonding": 3, "is_polar": false, "nearest_neighbours_Å": {"C–C": 1.47, "La–C": 2.3, "La–Br": 2.93}, "neighbours": {"La1": "2 C at 2.44 and 2.55 Å (34° apart) and 7 Br at 2.93 to 3.32 Å", "La2": "1 C at 2.30 Å and 6 Br at 3.12 to 3.34 Å", "La3": "1 C at 2.37 Å and 7 Br at 3.00 to 3.50 Å [LaCBr₇ triangular dodecahedron]", "La4": "2 C at 2.49 and 2.51 Å (34° apart) and 6 Br at 3.05 to 3.37 Å", "C1 and C2": "1 C at 1.47 Å and 4 La at 2.30 to 2.55 Å", "Br1": "3 La (2 at 3.08 and 1 at 3.20 Å)", "Br2": "3 La (1 at 2.93, 1 at 3.00 and 1 at 3.50 Å, the nearest two 84° apart)", "Br3": "4 La (1 at 3.15, 1 at 3.34 and 2 at 3.37 Å)", "Br4": "3 La (1 at 3.02, 1 at 3.11 and 1 at 3.13 Å)", "Br5 and Br6": "4 La at 3.05 to 3.42 Å"}, "shortest_distances_of_other_pairs_Å": {"La–La": 3.77}, "lowest_mixture_of_other_formulas": [{"formula": "La4C2Br5", "space_group": "Immm", "share_of_atoms": 0.589, "formation_energy_eV_per_atom": -1.7, "structure_is_from": "the Materials Project"}, {"formula": "LaBr3", "space_group": "P6_3/m", "share_of_atoms": 0.393, "formation_energy_eV_per_atom": -2.301, "structure_is_from": "the Materials Project"}, {"formula": "C", "share_of_atoms": 0.018}], "energy_above_that_mixture_meV_per_atom": -24}, "measured": ["Measured at 293 K: a = 11.309 Å, b = 9.948 Å and c = 16.491 Å (European Journal of Solid State and Inorganic Chemistry 33, 265, 1996; COD 4030802). The relaxed volume is 0.4% smaller. In the measured cell, the relaxed fractional coordinates put every atom within 0.04 Å of its measured place.", "Measured: volume 28.99 Å³/atom (293 K, diffraction)."], "notes_on_the_results": {"notes": ["DFT reaches this structure both by itself and after a learned potential has taken the relaxation's first steps. No distortion of lower symmetry was looked for, except any that an order of spins or orbitals brings, so the crystal may be unstable against one.", "Through its 1 to 2 C and 6 to 7 Br, each La shares faces with 1 to 4 La, edges with 2 to 7 La, and corners with 0 to 8 La.", "The relaxed crystal is itself among the listed phases, one from the Materials Project, and the Materials Project or the COD lists a sample in its space group.", "No moments survive from a start with parallel spins.", "The band gap is direct, at a point near k = (0, 0.33, 0). The conduction bands are as low at the zone-boundary point k = (0, 0.5, 0.5), to within 0.01 eV. Here k is in the reciprocal axes of the conventional cell."], "on_the_method": {"known_error": "On compounds with a large volume per atom in our tests, it missed measured formation enthalpies by 0.06 eV per atom and volumes by 1.7% on average. Its competing phases and elements may have used any of our builds. Put on one zero, their energies agreed within 0.13 meV per atom in nine of ten, but about one magnetic run in fifty ended in another state."}}, "run_times": {"relaxation_and_ground_state": ["The learned potential PET-MAD, first guess at the structure, which DFT may not use (64 atoms): 16 s on 4 vCPUs (AMD EPYC).", "r²SCAN+rVV10 single point, 3 runs (64 atoms): from 30 s (24 k-points) to 36 s (8 k-points, spin-polarised) on 16 vCPUs (AMD EPYC), summing to 99 s.", "r²SCAN+rVV10 relaxation, 2 runs (64 atoms): 25 s (4 k-points, 4 steps) and 60 s (8 k-points, 8 steps) on 16 vCPUs (AMD EPYC).", "r²SCAN+rVV10 single point with band energies, 2 runs (64 atoms, 8 k-points): 32 s (bands at 13 k-points) and 87 s (bands at 33 k-points) on 16 vCPUs.", "Together these used 82 vCPU-minutes."]}}